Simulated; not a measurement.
{"formula": "PaOBr2", "space_group": "R3m", "property": "one free layer's structure and bands, and the energy to peel it off the crystal", "method": {"name": "r²SCAN+rVV10", "program": "dft", "known_error": "Layers with moments or a Hubbard U are all but untested against measurement, and in our tests of r²SCAN+rVV10 on others its exfoliation energies lay within the wide scatter of measurements for three crystals and 35% under the one measurement for a fourth, and of gapless layers only graphene has been compared, whose work function it put 0.3 eV too low."}, "notes": ["The layer's values leave out spin–orbit coupling.", "The free layer keeps the order of spins that it has within the crystal, and no other was tried.", "Without a Hubbard U, r²SCAN can turn an insulating oxide or halide with moments into a metal, so the real layer may have a gap.", "With f moments and little or no gap, the free layer can settle with other f orbitals filled than the crystal has, which isn't checked directly, and which probably made an exfoliation energy about 75% too large in one test.", "The shortest contact between the crystal's layers is Br–Br.", "The layer was relaxed with about 14 Å of vacuum between its images, keeping its symmetry, and wasn't tested for distortions or unstable vibrations. Its cell is converged to about 0.3% by its stress, with any steps made between relaxations in fixed cells.", "The space group and the ground state are the bulk crystal's, as are the sizes of the errors in the later notes, though their warnings about the method hold for the layer too.", "The remaining notes are on the crystal's structure and ground state.", "Few compounds of Pa have been made, so a missing competing phase is likelier than usual.", "A partly filled 5f shell has several states in r²SCAN, and a calculation can end in one that is up to 0.1 eV per atom above the lowest, with another gap and another ranking of the magnetic orders.", "r²SCAN+rVV10 can give a metal moments that are too large, or that the real one lacks, and can choose the wrong order."], "caution": "The crystal's structure or ground state is in some doubt; see the notes after the results.", "structure": {"free_layer": {"layer_group_in_its_standard_setting": "p-6m2", "cell": {"a": 3.834, "b": 3.834, "gamma": 120.0}, "columns": ["element", "x", "y", "height_Å", "moment_within_its_sphere_μB"], "atoms": [["Pa", 0.0, 0.0, 0.0, 0.64], ["O", 0.3333, 0.6667, 0.0, -0.03], ["Br", 0.6667, 0.3333, -2.152, 0.0], ["Br", 0.6667, 0.3333, 2.152, 0.0]], "relaxed_in": "r²SCAN+rVV10"}, "bulk_crystal": {"cell": {"a": 3.834, "c": 22.302}, "sites": [["Pa", "3a", 0, 0, 0], ["O", "3a", 0, 0, 0.3333], ["Br", "3a", 0, 0, 0.5703], ["Br", "3a", 0, 0, 0.763]], "relaxed_in": "r²SCAN+rVV10", "starting_structure": "a calculated one from the Alexandria database"}}, "values": {"exfoliation_energy_meV_per_Å2": 15.3, "exfoliation_energy_meV_per_atom": 49, "layer_band_gap_eV": 0.0, "layer_gap_of_one_spin_eV": 3.13, "layer_work_function_eV": 4.83, "layer_magnetic_order": "ferromagnetic", "layer_net_moment_μB_per_formula_unit": 1.0, "layer_thickness_between_outermost_nuclei_Å": 4.3, "layer_strain_when_freed_percent": 0.0, "layer_spacing_in_the_crystal_Å": 7.43, "shortest_contact_between_layers_Å": 3.84}, "ground_state": {"method": "r²SCAN+rVV10", "program": "dft", "energy_above_hull_meV_per_atom": 0, "magnetic_order": "ferromagnetic", "kind_of_order_is_decided_in_this_method": false}, "notes_on_the_results": {"notes": ["The layer's bands touch or nearly do, so in this method any gap is under 0.05 eV.", "Those are one spin's bands, and the other spin has a gap.", "The remaining notes are on the crystal's structure and ground state.", "The ground state's moments on protactinium are the spins alone, without the orbital moments that spin–orbit coupling brings. The real moments on protactinium, and their order, may be quite different, or they may vanish.", "The magnetic order is undecided, since the lowest states are too close to rank with confidence.", "r²SCAN puts the filled 5f levels of protactinium too high and the empty ones too low, which can close a gap, and then makes its magnetic order unreliable. Such salts are usually insulators, so the real crystal may well have a gap.", "Spin–orbit coupling takes the ground state's density of states at the Fermi level from 0.05 to 0.11 per eV per atom."]}, "run_times": {"this_property": ["r²SCAN+rVV10 single point, 2 runs (4 atoms, 2,025 k-points, spin-polarised): 30 to 50 s each on 16 vCPUs (AMD EPYC).", "r²SCAN+rVV10 single point, 2 runs (4 atoms, 225 k-points, spin-polarised, cell with vacuum): 11 to 13 s each on 4 vCPUs (AMD EPYC).", "r²SCAN+rVV10 relaxation in a fixed cell, 2 runs (4 atoms, 225 k-points, spin-polarised, cell with vacuum): 13 s (3 steps) and 13 s (4 steps) on 16 vCPUs (AMD EPYC).", "r²SCAN+rVV10 single point with band energies, 2 runs (4 atoms, 225 k-points, spin-polarised, cell with vacuum): 13 s (bands at 115 k-points) and 31 s (bands at 313 k-points) on 16 vCPUs.", "r²SCAN+rVV10 single point with band energies, 2 runs (4 atoms, 225 k-points, spin-polarised, cell with vacuum): 14 s (bands at 18 k-points) and 23 s (bands at 16 k-points) on 4 vCPUs (AMD EPYC).", "Together these used 44 vCPU-minutes."]}}